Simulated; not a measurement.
{"series": "CH₃OH splitting across Hf–O in amorphous films", "what_changes": "the film", "about": "These values are gathered from the members' own records, and the series may have further members that aren't given here. A pair of members is compared in the methods that have both. The methods disagree on it if two put it in opposite orders, each by more than any stated margin, and it's otherwise too close to tell if one is within that margin. Signs are counted likewise. A percentage is null where the mean size is within the margin. Agreement between methods doesn't show that they're right.", "quantities": [{"quantity": "the lowest energy of reaction, in eV", "methods_and_checks": ["Plane-wave PAW DFT in VASP 6.6.1, at Γ, in periodic amorphous cells with no surface, which a learned potential quenched or annealed and DFT relaxed. The learned potential PET-MAD searched the bonds, and r²SCAN+rVV10 repeated a few. The other methods are single points at its structures. A molecule H–Y splits across a bond M–X, to give M–Y and X–H. It reacts, with no second one to help it, and energies have no zero-point term. A top is a path's highest saddle, and its barrier counts from the lowest minimum found before it, inside the film. A lowest value is among the few bonds that DFT repeated, and a typical one is a mean over about three near the potential's median. Energies over the free gas include the strain of making room in a cell of fixed volume, which a surface would spare, and which can outweigh the bonds' own energies in a dense film or for a large molecule. At a metal, Y usually ends among several cations, of which M is only one and needn't be the nearest, so a film's different bonds can give much the same products. In a silicate X may have no second Si, so that the reaction there cuts no bridge between two Si. These reactions missed our thin check against measurements: the lowest energies of reaction were about 1.1 eV (530%) too low, the measured ones lay between our lowest and typical ones, and one of three orders was wrong. In small molecules all four functionals put such tops about 0.2 eV (15%) under CCSD(T)'s, so their agreement doesn't bound the error. A typical value is also unsure by about 0.2 eV (11 to 27%), from the choice of bonds. In films with a metal, a harder search moved values by up to 0.4 eV (about half their size), and a large molecule's typical ones by far more."], "members": [{"member": "amorphous HfO₂", "note": "M and X stay bonded.", "r²SCAN+rVV10": -0.39, "r²SCAN": 0.2, "rev-vdW-DF2": 0.04, "PBE0-D3(BJ)": -0.39}, {"member": "amorphous HfSiO₄", "note": "M and X stay bonded.", "r²SCAN+rVV10": -1.5, "r²SCAN": -1.02, "rev-vdW-DF2": -1.2, "PBE0-D3(BJ)": -1.35}], "agreement": {"margin": 0.1, "all methods": {"on_each_member's_sign": {"agree": 1, "disagree": 1}, "on_each_pair's_order": {"agree": 1, "disagree": 0}}, "r²SCAN against r²SCAN+rVV10": {"on_each_member's_sign": {"agree": 1, "disagree": 1}, "on_each_pair's_order": {"agree": 1, "disagree": 0}, "mean_difference": 0.535, "mean_absolute_difference_as_percent_of_the_mean_size": 56.6, "mean_absolute_difference_in_changes_between_members_as_percent_of_their_mean_size": 9.9}, "rev-vdW-DF2 against r²SCAN+rVV10": {"on_each_member's_sign": {"agree": 1, "disagree": 0, "too_close_to_tell": 1}, "on_each_pair's_order": {"agree": 1, "disagree": 0}, "mean_difference": 0.365, "mean_absolute_difference_as_percent_of_the_mean_size": 38.6, "mean_absolute_difference_in_changes_between_members_as_percent_of_their_mean_size": 11.7}, "PBE0-D3(BJ) against r²SCAN+rVV10": {"on_each_member's_sign": {"agree": 2, "disagree": 0}, "on_each_pair's_order": {"agree": 1, "disagree": 0}, "mean_difference": 0.075, "mean_absolute_difference_as_percent_of_the_mean_size": 7.9, "mean_absolute_difference_in_changes_between_members_as_percent_of_their_mean_size": 13.5}}}, {"quantity": "a typical top over the free gas, in eV", "methods_and_checks": ["Plane-wave PAW DFT in VASP 6.6.1, at Γ, in periodic amorphous cells with no surface, which a learned potential quenched or annealed and DFT relaxed. The learned potential PET-MAD searched the bonds, and r²SCAN+rVV10 repeated a few. The other methods are single points at its structures. A molecule H–Y splits across a bond M–X, to give M–Y and X–H. It reacts, with no second one to help it, and energies have no zero-point term. A top is a path's highest saddle, and its barrier counts from the lowest minimum found before it, inside the film. A lowest value is among the few bonds that DFT repeated, and a typical one is a mean over about three near the potential's median. Energies over the free gas include the strain of making room in a cell of fixed volume, which a surface would spare, and which can outweigh the bonds' own energies in a dense film or for a large molecule. At a metal, Y usually ends among several cations, of which M is only one and needn't be the nearest, so a film's different bonds can give much the same products. In a silicate X may have no second Si, so that the reaction there cuts no bridge between two Si. These reactions missed our thin check against measurements: the lowest energies of reaction were about 1.1 eV (530%) too low, the measured ones lay between our lowest and typical ones, and one of three orders was wrong. In small molecules all four functionals put such tops about 0.2 eV (15%) under CCSD(T)'s, so their agreement doesn't bound the error. A typical value is also unsure by about 0.2 eV (11 to 27%), from the choice of bonds. In films with a metal, a harder search moved values by up to 0.4 eV (about half their size), and a large molecule's typical ones by far more."], "members": [{"member": "amorphous HfO₂", "note": "It's over 2 bonds. The potential found a path of this reaction's own at only 11 of 24 random bonds. Of the 3 typical bonds studied, the molecule falls apart from a start with the bond already open at 1. M and X stay bonded at 2 of them. A doubt at one of them: The path's own end is only 0.03 eV under its top, so the way on to the products' lowest form may pass higher.", "r²SCAN+rVV10": 3.76, "r²SCAN": 4.37, "rev-vdW-DF2": 4.04, "PBE0-D3(BJ)": 3.75}, {"member": "amorphous HfSiO₄", "note": "It's over 3 bonds. M and X stay bonded at 3 of them.", "r²SCAN+rVV10": 1.35, "r²SCAN": 1.86, "rev-vdW-DF2": 1.55, "PBE0-D3(BJ)": 1.53}], "agreement": {"margin": 0.1, "all methods": {"on_each_member's_sign": {"agree": 2, "disagree": 0}, "on_each_pair's_order": {"agree": 1, "disagree": 0}}, "r²SCAN against r²SCAN+rVV10": {"on_each_member's_sign": {"agree": 2, "disagree": 0}, "on_each_pair's_order": {"agree": 1, "disagree": 0}, "mean_difference": 0.56, "mean_absolute_difference_as_percent_of_the_mean_size": 21.9, "mean_absolute_difference_in_changes_between_members_as_percent_of_their_mean_size": 4.1}, "rev-vdW-DF2 against r²SCAN+rVV10": {"on_each_member's_sign": {"agree": 2, "disagree": 0}, "on_each_pair's_order": {"agree": 1, "disagree": 0}, "mean_difference": 0.24, "mean_absolute_difference_as_percent_of_the_mean_size": 9.4, "mean_absolute_difference_in_changes_between_members_as_percent_of_their_mean_size": 3.3}, "PBE0-D3(BJ) against r²SCAN+rVV10": {"on_each_member's_sign": {"agree": 2, "disagree": 0}, "on_each_pair's_order": {"agree": 1, "disagree": 0}, "mean_difference": 0.085, "mean_absolute_difference_as_percent_of_the_mean_size": 3.7, "mean_absolute_difference_in_changes_between_members_as_percent_of_their_mean_size": 7.9}}}, {"quantity": "a typical energy of reaction, in eV", "methods_and_checks": ["Plane-wave PAW DFT in VASP 6.6.1, at Γ, in periodic amorphous cells with no surface, which a learned potential quenched or annealed and DFT relaxed. The learned potential PET-MAD searched the bonds, and r²SCAN+rVV10 repeated a few. The other methods are single points at its structures. A molecule H–Y splits across a bond M–X, to give M–Y and X–H. It reacts, with no second one to help it, and energies have no zero-point term. A top is a path's highest saddle, and its barrier counts from the lowest minimum found before it, inside the film. A lowest value is among the few bonds that DFT repeated, and a typical one is a mean over about three near the potential's median. Energies over the free gas include the strain of making room in a cell of fixed volume, which a surface would spare, and which can outweigh the bonds' own energies in a dense film or for a large molecule. At a metal, Y usually ends among several cations, of which M is only one and needn't be the nearest, so a film's different bonds can give much the same products. In a silicate X may have no second Si, so that the reaction there cuts no bridge between two Si. These reactions missed our thin check against measurements: the lowest energies of reaction were about 1.1 eV (530%) too low, the measured ones lay between our lowest and typical ones, and one of three orders was wrong. In small molecules all four functionals put such tops about 0.2 eV (15%) under CCSD(T)'s, so their agreement doesn't bound the error. A typical value is also unsure by about 0.2 eV (11 to 27%), from the choice of bonds. In films with a metal, a harder search moved values by up to 0.4 eV (about half their size), and a large molecule's typical ones by far more."], "members": [{"member": "amorphous HfO₂", "note": "It's over 3 bonds. The potential found a path of this reaction's own at only 11 of 24 random bonds. M and X stay bonded at 2 of them.", "r²SCAN+rVV10": 3.09, "r²SCAN": 3.69, "rev-vdW-DF2": 3.44, "PBE0-D3(BJ)": 3.04}, {"member": "amorphous HfSiO₄", "note": "It's over 3 bonds. M and X stay bonded at 3 of them.", "r²SCAN+rVV10": 0.61, "r²SCAN": 1.12, "rev-vdW-DF2": 0.83, "PBE0-D3(BJ)": 0.79}], "agreement": {"margin": 0.1, "all methods": {"on_each_member's_sign": {"agree": 2, "disagree": 0}, "on_each_pair's_order": {"agree": 1, "disagree": 0}}, "r²SCAN against r²SCAN+rVV10": {"on_each_member's_sign": {"agree": 2, "disagree": 0}, "on_each_pair's_order": {"agree": 1, "disagree": 0}, "mean_difference": 0.555, "mean_absolute_difference_as_percent_of_the_mean_size": 30.0, "mean_absolute_difference_in_changes_between_members_as_percent_of_their_mean_size": 3.6}, "rev-vdW-DF2 against r²SCAN+rVV10": {"on_each_member's_sign": {"agree": 2, "disagree": 0}, "on_each_pair's_order": {"agree": 1, "disagree": 0}, "mean_difference": 0.285, "mean_absolute_difference_as_percent_of_the_mean_size": 15.4, "mean_absolute_difference_in_changes_between_members_as_percent_of_their_mean_size": 5.2}, "PBE0-D3(BJ) against r²SCAN+rVV10": {"on_each_member's_sign": {"agree": 2, "disagree": 0}, "on_each_pair's_order": {"agree": 1, "disagree": 0}, "mean_difference": 0.065, "mean_absolute_difference_as_percent_of_the_mean_size": 6.2, "mean_absolute_difference_in_changes_between_members_as_percent_of_their_mean_size": 9.3}}}]}